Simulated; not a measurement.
{"formula": "CrFeSi", "space_group": "Cmmm", "property": "Bader charges", "method": {"name": "r²SCAN, with Bader's analysis of the density", "program": "our DFT code", "known_error": "In our tests on over 100 crystals, our DFT code's and VASP's mean charges of an element differed by 0.01 e in the median, and by about 0.3 e at most, in perchlorates, where our DFT code's match a calculation with all the electrons."}, "notes": ["Sites are numbered by element in the order of the structure's list, and are given only where an element's atoms differ by 0.05 e or more.", "A Bader charge is not an oxidation state: in a salt it's usually smaller, and in an alloy it also counts how the atoms share the space.", "Our own script averages the atoms' charges, and gives any maximum of the density on a bond between two like atoms of a non-metal or metalloid to those atoms.", "Electrons between the atoms, as in an electride, count as an atom's unless the density has a maximum there.", "The remaining notes are on the crystal's structure and ground state.", "r²SCAN puts the magnetic metals Cr, Fe and Co too low in energy beside many of their compounds, so one that has been made can seem unstable, most of all where that element is among its competing phases.", "r²SCAN can give a metal moments that are too large, or that the real one lacks, and can choose the wrong order."], "values": {"mean_charges_e": {"Cr": 0.39, "Fe": -0.41, "Si": 0.02}, "charges_of_unlike_sites_e": {"Cr1": 0.32, "Cr2": 0.46}, "mean_basin_volumes_Å3": {"Cr": 10.2, "Fe": 11.3, "Si": 11.6}}, "structure": {"cell": {"a": 3.822, "b": 12.009, "c": 2.88}, "sites": [["Cr", "2a", 0, 0, 0], ["Cr", "2c", 0.5, 0, 0.5], ["Fe", "4i", 0, 0.3294, 0], ["Si", "4j", 0, 0.169, 0.5]], "relaxed_in": "r²SCAN", "starting_structure": "a calculated one from the Alexandria database"}, "ground_state": {"method": "r²SCAN", "program": "our DFT code", "energy_above_hull_meV_per_atom": 106, "magnetic_order": "antiferromagnetic"}, "run_times": {"this_property": ["Our DFT code, r²SCAN single point with Bader charges (12 atoms, 648 k-points, spin-polarised): 57 s on 16 vCPUs (Intel Xeon)."]}}